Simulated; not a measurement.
{"material": "amorphous SiO₂/largely crystalline HfO₂ with an oxide layer of 75% Yb and 25% In", "family": "dipole layers between amorphous silica and largely crystalline hafnia", "design": {"dopant": "Yb", "codopant": "In", "share": 25}, "added_cations_1e14_per_cm2": {"In": 1.81, "Yb": 5.44}, "method": "Learned potentials made this structure. NEP89 quenched the two films, and PET-MAD relaxed them, and then, with every mass set to 25 u, melted the middle of the stack at 5000 K, held it at 3200 K for 4.5 ps, cooled it to 1400 K in 9 ps and then to 100 K, and relaxed it. r²SCAN in VASP at 420 eV (PAW, Γ point, dipole correction) then relaxed it for up to 12 steps, towards 0.12 eV/Å. Atoms tagged 0 stayed where the potentials put them, and those tagged 2 moved as one body. A threshold shift is the vacuum step of a blank, which is the same stack with a layer of HfO₂, less this stack's. The learned potential is poor for open 4f shells, so it melted Lu in place of Yb, and only the DFT relaxation tells the two apart. There Yb is trivalent, with its 4f electrons held in the core, so their levels are left out of the gap. Our DFT code has no PAW file of Eu, Gd or Yb with 4f in the core, so VASP calculated these cells. The undoped ones are our DFT code's.", "check_against_measurements": "This method missed its check: for six elements, differences between mean shifts were 0.32 V off, where 0.25 was allowed and predicting no change gives 0.44. That supports a large change's direction, and not its size. The other quantities are unchecked. No measured shift was compared for In. No measured shift was compared for Yb.", "limits": "There is no silicon channel, gate metal or fixed charge, and the layer was put at the interface by hand. The potentials have no explicit long-range electrostatics. PET-MAD's energies favour large dipoles more than r²SCAN's do, so it probably exaggerates differences between layers. The slab's free faces can set its gap. The melt's height is fixed by an assumed volume for each oxide, which the added thickness mostly repeats.", "note": "This is one small glass. Its step scatters from glass to glass by 0.6 to 1.2 V, depending on the layer, so only the mean of many is a prediction. A state's shares are of its weight inside VASP's PAW spheres, and another division would give other shares.", "zero_of_the_shifts": "The blank only adds HfO₂ to HfO₂, which should shift nothing, yet its vacuum step lies 0.26 ± 0.05 V from that of the stack with no layer, for an unknown cause. So the zero of these shifts is unsure by about that much, and those from the blank were mostly more negative than the measured ones. This layer's mean shift is negative from the blank and positive from the stack with no layer, so the calculation doesn't show which way it moves a threshold.", "threshold_shift_of_all_cells_V": {"mean": -0.165, "standard_error": 0.072, "cells": 125, "mean_from_the_stack_with_no_layer": 0.103}, "r2SCAN": {"vacuum_step_hafnia_less_silica_eV": -1.311, "slab_gap_eV": 2.97, "highest_filled_state_shares": {"Si": 0.0, "O": 0.93, "Hf": 0.06, "Yb": 0.01, "In": 0.0}, "lowest_empty_state_shares": {"Si": 0.0, "O": 0.39, "Hf": 0.06, "Yb": 0.14, "In": 0.41}, "threshold_shift_V": -0.602, "largest_force_left_eV_per_angstrom": 0.507, "dopants": {"In": {"effective_coordination_number": 4.48, "oxygen_bond_angstrom": 2.135, "share_of_its_oxygens_on_Si": 0.0, "share_of_its_oxygens_on_Hf": 0.78}, "Yb": {"effective_coordination_number": 4.8, "oxygen_bond_angstrom": 2.163, "share_of_its_oxygens_on_Si": 0.27, "share_of_its_oxygens_on_Hf": 0.59}}, "Si_O_Si_bridges": 45, "oxygens_on_one_Si": 6, "O_O_bonds": 0}, "structure_from_the_learned_potentials": {"cell_angstrom": [10.5, 10.5, 29.0], "elements": "Si Si O O O O Si Si O Si Si Si O O Si O O O O O Si Si Si O Si Si O O Si Si O Si O O O O O Si Si O O O O O O O O O O O Si O Si O O O Si O O O Si O O O O O O O O Si Si O O O O O O O O Hf Hf O Hf Hf O O Hf O O Hf Hf O O O Hf O O O O O O O Hf O O Hf Hf Hf Hf O O Hf Hf O O O Hf Hf O O O O O O Hf O O Hf Hf O O O O Hf O O Hf O O O Hf O Hf O O O Yb O Yb O O O O In O Yb O O In Yb O Yb O Yb", "tags": "01010001011101111101010101100000111011110001101110110101101000011001101012222211222222211221121212121111111222211221222111212212121221111122111111111111111111111111", "positions_angstrom": [[0.085, 1.847, 6.229], [1.069, 8.161, 9.269], [5.733, 1.923, 8.891], [9.923, 2.554, 12.39], [9.48, 2.924, 5.597], [9.494, 8.159, 6.168], [8.336, 3.964, 6.224], [0.353, 9.285, 13.966], [6.788, 7.422, 5.939], [3.183, 3.83, 11.136], [6.835, 2.106, 10.082], [3.791, 1.291, 12.763], [6.843, 3.628, 5.65], [3.69, 7.941, 11.954], [4.403, 6.798, 11.046], [3.516, 5.43, 11.164], [5.867, 6.222, 11.442], [9.663, 9.323, 12.849], [8.656, 5.58, 6.12], [8.511, 9.47, 16.458], [0.212, 9.227, 6.52], [0.028, 3.687, 11.452], [4.4, 2.756, 8.496], [10.131, 5.17, 12.112], [8.275, 7.118, 6.6], [8.754, 7.099, 9.688], [1.589, 8.956, 10.578], [4.267, 8.167, 5.157], [3.259, 9.254, 5.908], [3.869, 7.798, 8.276], [1.657, 8.867, 5.796], [5.261, 3.991, 5.911], [9.188, 4.656, 14.52], [8.128, 5.713, 10.226], [0.298, 7.993, 14.918], [4.216, 2.88, 5.286], [3.339, 0.143, 11.656], [6.712, 0.462, 12.867], [6.963, 5.066, 11.14], [3.478, 3.348, 9.638], [1.594, 2.156, 5.68], [10.28, 0.24, 6.033], [2.362, 7.375, 8.704], [4.69, 7.616, 9.654], [4.038, 2.794, 12.08], [8.092, 7.309, 8.221], [8.28, 1.734, 9.441], [5.202, 0.728, 13.384], [6.533, 3.674, 10.465], [3.715, 9.208, 7.478], [8.881, 5.427, 13.11], [8.363, 8.24, 10.775], [5.203, 6.975, 5.836], [7.55, 4.656, 12.593], [8.313, 3.641, 7.805], [7.06, 9.353, 12.745], [8.379, 8.466, 12.382], [0.012, 2.103, 7.83], [10.378, 7.096, 9.577], [4.516, 6.73, 7.276], [3.172, 1.799, 5.956], [5.078, 5.465, 5.211], [3.427, 1.845, 7.568], [1.641, 3.665, 11.498], [10.037, 3.586, 9.897], [3.462, 0.288, 5.4], [4.916, 3.97, 7.523], [2.756, 1.443, 13.927], [6.769, 1.174, 11.402], [9.313, 2.744, 8.698], [2.62, 9.187, 11.822], [0.502, 9.185, 8.138], [8.464, 7.019, 13.179], [4.305, 4.326, 22.03], [1.829, 2.571, 23.788], [4.638, 6.076, 23.842], [9.888, 2.568, 23.842], [1.829, 6.073, 23.788], [8.704, 6.216, 16.52], [9.416, 6.121, 18.535], [3.195, 9.573, 22.315], [7.078, 9.574, 23.786], [5.783, 7.822, 23.416], [0.531, 4.318, 23.417], [4.305, 0.824, 22.031], [1.777, 7.823, 21.829], [0.53, 7.819, 23.416], [5.888, 5.662, 15.558], [8.058, 0.808, 18.264], [0.534, 0.819, 23.418], [8.446, 9.572, 22.314], [8.145, 4.333, 18.242], [8.185, 6.008, 20.185], [9.558, 0.82, 22.03], [4.152, 2.587, 18.372], [7.028, 7.819, 21.829], [5.451, 0.895, 17.851], [1.829, 9.571, 23.788], [0.086, 0.803, 17.995], [7.079, 6.074, 23.789], [2.924, 2.618, 20.143], [0.359, 9.564, 19.841], [6.787, 4.27, 19.752], [5.462, 4.403, 18.064], [5.631, 2.541, 19.86], [1.618, 7.933, 19.72], [1.53, 4.337, 19.689], [3.194, 6.075, 22.315], [5.78, 0.822, 23.417], [4.637, 9.572, 23.842], [7.075, 2.571, 23.786], [4.485, 9.459, 17.689], [9.38, 9.604, 18.371], [9.888, 6.07, 23.84], [1.778, 4.322, 21.832], [5.66, 6.043, 20.12], [8.444, 2.569, 22.316], [8.445, 6.07, 22.314], [4.635, 2.575, 23.843], [8.129, 9.608, 20.167], [2.799, 1.072, 18.092], [0.454, 6.105, 19.883], [9.555, 4.318, 22.031], [8.189, 2.573, 20.108], [3.195, 2.574, 22.314], [7.027, 0.821, 21.83], [0.401, 2.633, 19.726], [5.78, 4.323, 23.418], [9.366, 2.507, 18.334], [7.025, 4.324, 21.832], [8.192, 7.825, 18.421], [1.778, 0.824, 21.83], [9.556, 7.821, 22.028], [6.743, 7.843, 19.793], [2.848, 9.609, 20.136], [2.938, 6.095, 20.232], [6.677, 0.769, 19.732], [0.129, 4.476, 17.871], [4.306, 7.824, 22.028], [9.888, 9.57, 23.841], [1.552, 0.803, 19.652], [0.303, 7.835, 17.947], [4.258, 6.04, 18.708], [5.578, 7.512, 17.99], [5.818, 9.308, 16.192], [8.466, 2.487, 16.316], [1.812, 7.884, 16.311], [2.406, 5.858, 15.711], [7.569, 4.486, 16.121], [3.909, 2.759, 16.282], [0.331, 0.189, 14.799], [3.053, 7.7, 18.195], [2.983, 9.624, 16.348], [4.107, 4.702, 15.806], [0.772, 2.873, 15.534], [0.492, 4.843, 15.782], [7.651, 1.039, 14.072], [1.784, 9.173, 13.19], [7.208, 7.739, 16.389], [9.679, 1.967, 14.347], [2.956, 4.44, 18.234], [2.146, 1.211, 15.849], [5.596, 9.524, 19.614], [7.148, 0.574, 16.21]]}, "structure_after_r2SCAN": {"cell_angstrom": [10.5, 10.5, 29.0], "elements": "Si Si O O O O Si Si O Si Si Si O O Si O O O O O Si Si Si O Si Si O O Si Si O Si O O O O O Si Si O O O O O O O O O O O Si O Si O O O Si O O O Si O O O O O O O O Si Si O O O O O O O O Hf Hf O Hf Hf O O Hf O O Hf Hf O O O Hf O O O O O O O Hf O O Hf Hf Hf Hf O O Hf Hf O O O Hf Hf O O O O O O Hf O O Hf Hf O O O O Hf O O Hf O O O Hf O Hf O O O Yb O Yb O O O O In O Yb O O In Yb O Yb O Yb", "tags": "01010001011101111101010101100000111011110001101110110101101000011001101012222211222222211221121212121111111222211221222111212212121221111122111111111111111111111111", "positions_angstrom": [[0.085, 1.847, 6.229], [1.069, 8.172, 9.266], [5.733, 1.923, 8.891], [9.82, 2.702, 12.369], [9.48, 2.924, 5.597], [9.494, 8.159, 6.168], [8.336, 3.964, 6.224], [0.207, 9.53, 13.699], [6.788, 7.422, 5.939], [3.175, 3.869, 11.116], [6.83, 2.141, 10.088], [3.725, 1.365, 12.702], [6.843, 3.628, 5.65], [3.664, 7.988, 11.963], [4.395, 6.826, 11.075], [3.485, 5.469, 11.148], [5.831, 6.202, 11.543], [9.585, 9.61, 12.51], [8.656, 5.58, 6.12], [7.802, 9.907, 16.38], [0.212, 9.227, 6.52], [0.031, 3.762, 11.423], [4.4, 2.756, 8.496], [10.232, 5.269, 12.059], [8.275, 7.118, 6.6], [8.724, 7.155, 9.692], [1.626, 9.006, 10.523], [4.267, 8.167, 5.157], [3.259, 9.254, 5.908], [3.869, 7.798, 8.276], [1.657, 8.867, 5.796], [5.261, 3.991, 5.911], [9.444, 5.191, 14.634], [8.126, 5.798, 10.342], [-0.016, 8.245, 14.619], [4.216, 2.88, 5.286], [3.36, 0.205, 11.583], [6.573, 0.466, 12.793], [7.018, 5.115, 11.303], [3.492, 3.366, 9.631], [1.594, 2.156, 5.68], [10.28, 0.24, 6.033], [2.362, 7.375, 8.704], [4.688, 7.609, 9.666], [4.062, 2.854, 12.052], [8.092, 7.309, 8.221], [8.283, 1.756, 9.474], [5.092, 0.756, 13.404], [6.648, 3.684, 10.64], [3.715, 9.208, 7.478], [9.097, 5.687, 13.123], [8.237, 8.39, 10.612], [5.203, 6.975, 5.836], [7.679, 4.854, 12.803], [8.313, 3.641, 7.805], [6.963, 9.376, 12.697], [8.336, 8.638, 12.205], [0.012, 2.103, 7.83], [10.355, 7.155, 9.634], [4.516, 6.73, 7.276], [3.172, 1.799, 5.956], [5.078, 5.465, 5.211], [3.427, 1.845, 7.568], [1.641, 3.654, 11.48], [10.043, 3.626, 9.869], [3.462, 0.288, 5.4], [4.916, 3.97, 7.523], [2.668, 1.571, 13.828], [6.631, 1.13, 11.329], [9.313, 2.744, 8.698], [2.619, 9.259, 11.778], [0.502, 9.185, 8.138], [8.572, 7.217, 12.959], [3.245, 4.749, 21.917], [0.769, 2.994, 23.674], [3.578, 6.499, 23.728], [8.828, 2.991, 23.729], [0.769, 6.496, 23.675], [8.044, 6.79, 16.394], [8.453, 6.525, 18.392], [2.135, 9.996, 22.201], [6.018, 9.997, 23.673], [4.723, 8.245, 23.303], [-0.529, 4.741, 23.304], [3.245, 1.247, 21.918], [0.717, 8.246, 21.716], [-0.53, 8.242, 23.303], [5.628, 6.036, 15.314], [7.033, 1.245, 18.114], [-0.526, 1.242, 23.304], [7.386, 9.994, 22.201], [7.133, 4.777, 18.001], [7.148, 6.403, 20.046], [8.498, 1.243, 21.916], [3.115, 2.976, 18.313], [5.968, 8.242, 21.716], [4.397, 1.286, 17.777], [0.769, 9.994, 23.674], [-0.949, 1.22, 18.037], [6.019, 6.497, 23.676], [1.898, 3.004, 20.071], [-0.649, 9.97, 19.811], [5.789, 4.714, 19.571], [4.362, 4.832, 17.96], [4.625, 2.981, 19.721], [0.614, 8.381, 19.656], [0.449, 4.728, 19.67], [2.134, 6.498, 22.202], [4.72, 1.245, 23.304], [3.577, 9.995, 23.728], [6.015, 2.994, 23.673], [3.721, 9.767, 17.598], [8.414, 10.03, 18.349], [8.828, 6.492, 23.726], [0.718, 4.745, 21.718], [4.602, 6.439, 19.951], [7.384, 2.992, 22.202], [7.385, 6.493, 22.201], [3.575, 2.998, 23.73], [7.115, 10.063, 20.064], [1.76, 1.53, 17.966], [-0.586, 6.504, 19.769], [8.495, 4.741, 21.918], [7.148, 3.022, 19.977], [2.135, 2.997, 22.201], [5.967, 1.244, 21.717], [-0.652, 3.038, 19.709], [4.72, 4.746, 23.305], [8.39, 2.922, 18.252], [5.965, 4.746, 21.718], [7.226, 8.233, 18.338], [0.718, 1.247, 21.716], [8.496, 8.244, 21.914], [5.735, 8.173, 19.673], [1.811, 10.075, 20.095], [1.888, 6.47, 20.117], [5.667, 1.188, 19.594], [-0.859, 4.787, 17.773], [3.246, 8.247, 21.915], [8.828, 9.992, 23.728], [0.545, 1.224, 19.565], [-0.597, 8.272, 17.899], [3.138, 6.462, 18.545], [4.619, 7.84, 17.838], [5.129, 9.728, 16.166], [7.82, 2.854, 16.125], [1.021, 8.231, 16.349], [2.212, 6.365, 16.186], [7.434, 4.94, 15.681], [2.939, 3.367, 16.2], [0.098, 0.414, 14.551], [2.15, 8.247, 18.278], [2.261, 9.89, 16.26], [3.923, 5.162, 15.829], [0.244, 2.867, 15.635], [0.595, 4.747, 16.195], [7.457, 1.121, 13.969], [1.698, 9.36, 13.083], [6.456, 8.121, 16.23], [9.335, 2.115, 14.292], [1.792, 4.748, 18.18], [1.775, 1.433, 15.647], [4.638, 9.888, 19.514], [6.469, 0.961, 15.985]]}, "run_times": ["melt and quench of 2 cells with the learned potential PET-MAD, 64 runs (164 atoms): 4,088 to 6,541 s each on 4 vCPUs (AMD EPYC).", "r²SCAN relaxation in VASP, 127 runs (164 atoms): 902 to 9,894 s each on 16 vCPUs (AMD EPYC, Intel Xeon).", "HSE06 single point in VASP, 4 runs (164 atoms): 1,234 to 2,274 s each on 16 vCPUs (AMD EPYC).", "r²SCAN relaxation in VASP, with no result as it passed its time limit: 24,004 s on 16 vCPUs (AMD EPYC)."]}